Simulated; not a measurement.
{"material": "amorphous Mg₀.₆Sr₀.₄O₁ on 4H-SiC", "family": "amorphous insulators on GaN and silicon carbide", "design": {"channel": "4H-SiC", "host": "Mg", "guest": "Sr", "share": 0.4, "nitrogen": 0}, "what": "one periodic stack of amorphous Mg₀.₆Sr₀.₄O₁ and 4H-SiC(0001), with two interfaces", "formula": "Mg33Sr22C120H24O67Si120", "method": "Quenched from the melt with the learned potential PET-MAD, and partly relaxed in r²SCAN with the channel's inner planes held. The barriers use this stack's line-up, HSE06 edges for the channel, and dielectric-dependent PBE0 edges for the vibrating glass. The channel is two mirrored halves, whose backs are capped with hydrogen and face each other across a gap.", "check_against_measurements": {"summary": "Barriers for holes were compared with 18 photoemission values from three groups, mostly of simple oxides on GaN. A change of insulator within one group's values was 0.63 eV off, against 1.03 eV for predicting no change, but among the metal oxides alone it was hardly better than predicting no change. Barriers for electrons failed the same check (1.6 eV off, no better than no change), and oxynitrides, the interface's own dipole and the other properties are unchecked.", "properties": {"barrier for holes": {"bar": "missed, with an error in a change of 0.63 eV, where 0.5 was allowed and predicting no change gives 1.03", "least_change_taken_as_resolved": "0.65 eV"}}, "failed": {"barrier for electrons": "an error in a change of 1.63 eV, against a bar of 0.50 and 1.60 for predicting no change"}}, "known_limit": "Against 12 measured cases on GaN and SiC, ten of this method's conduction edges were within about 0.8 eV, as often high as low. MgO's was about 3 eV too low, and that of an oxide of Al and Ti 1.5 eV too high. So a change in the barrier for electrons between insulators was no better than predicting none.", "caveats": ["By our own rule, a cell is partly crystallised if its cations' strongest Bragg peak is over half a perfect crystal's. Glassy ones have 0.15 to 0.4 of it, and some lie between.", "The hybrid's gaps of these glasses can miss those of real films by about 2 eV either way. Silica's is 9.9 eV against a measured 8.9 (Afanas'ev and Stesmans, 2000), and MgO's barriers on GaN are 2.3 eV for holes and 0.1 for electrons, against a measured 1.2 and 2.8 (Supardan and colleagues, 2019)."], "why_null": "On GaN, this method put the conduction edge about 3 eV too low for MgO, and 1.5 eV too high for an oxide of Al and Ti, so it gives no barrier for electrons for insulators like those.", "quench_ps": 13.8, "partly_crystallised": false, "strongest_bragg_peak_of_the_cations": 0.175, "barriers_ev": {"electrons": null, "holes": 2.03}, "r2scan_gap_at_one_k_point_ev": 0.836, "largest_force_left_ev_angstrom": 0.065, "structure_from_learned_potential": {"lattice_angstrom": [[9.228, 5.328, 0.0], [-9.228, 5.328, 0.0], [0.0, 0.0, 48.662]], "sites_fractional": [["Si", 0.0028, 0.5022, 0.5571], ["Si", 0.1667, 0.8359, 0.5627], ["Si", 0.9988, 0.0022, 0.565], ["Si", 0.1685, 0.3312, 0.5647], ["Si", 0.3347, 0.6681, 0.563], ["Si", 0.3355, 0.1676, 0.5635], ["Si", 0.4986, 0.5012, 0.5633], ["Si", 0.667, 0.8357, 0.5634], ["Si", 0.5013, 0.9996, 0.5631], ["Si", 0.6576, 0.3293, 0.564], ["Si", 0.8339, 0.6721, 0.5649], ["Si", 0.8321, 0.173, 0.5638], ["C", 0.1682, 0.67, 0.5495], ["C", 0.3343, 0.001, 0.55], ["C", 0.1662, 0.1648, 0.5509], ["C", 0.3316, 0.4995, 0.5503], ["C", 0.5012, 0.8335, 0.5497], ["C", 0.4977, 0.3346, 0.5497], ["C", 0.6677, 0.6684, 0.5507], ["C", 0.8342, 0.0041, 0.5511], ["C", 0.6657, 0.1689, 0.55], ["C", 0.8315, 0.501, 0.5517], ["C", 0.9986, 0.8356, 0.5508], ["C", 0.0028, 0.3345, 0.5501], ["Si", 0.1675, 0.6677, 0.5106], ["Si", 0.3336, 0.0006, 0.5115], ["Si", 0.1666, 0.166, 0.512], ["Si", 0.3331, 0.4995, 0.5117], ["Si", 0.5006, 0.8334, 0.5114], ["Si", 0.4991, 0.333, 0.5114], ["Si", 0.6669, 0.6673, 0.5118], ["Si", 0.8334, 0.0006, 0.512], ["Si", 0.666, 0.1667, 0.5116], ["Si", 0.8322, 0.5002, 0.5114], ["Si", 0.9994, 0.8344, 0.5119], ["Si", 0.0007, 0.3329, 0.511], ["C", 0.1667, 0.5, 0.4986], ["C", 0.3333, 0.8333, 0.4986], ["C", 0.1667, 1.0, 0.4986], ["C", 0.3333, 0.3333, 0.4986], ["C", 0.5, 0.6667, 0.4986], ["C", 0.5, 0.1667, 0.4986], ["C", 0.6667, 0.5, 0.4986], ["C", 0.8333, 0.8333, 0.4986], ["C", 0.6667, 1.0, 0.4986], ["C", 0.8333, 0.3333, 0.4986], ["C", 0.0, 0.6667, 0.4986], ["C", 0.0, 0.1667, 0.4986], ["Si", 0.1667, 0.5, 0.4597], ["Si", 0.3333, 0.8333, 0.4597], ["Si", 0.1667, 1.0, 0.4597], ["Si", 0.3333, 0.3333, 0.4597], ["Si", 0.5, 0.6667, 0.4597], ["Si", 0.5, 0.1667, 0.4597], ["Si", 0.6667, 0.5, 0.4597], ["Si", 0.8333, 0.8333, 0.4597], ["Si", 0.6667, 1.0, 0.4597], ["Si", 0.8333, 0.3333, 0.4597], ["Si", 0.0, 0.6667, 0.4597], ["Si", 0.0, 0.1667, 0.4597], ["C", 0.1667, 0.6667, 0.4467], ["C", 0.3333, 0.0, 0.4467], ["C", 0.1667, 0.1667, 0.4467], ["C", 0.3333, 0.5, 0.4467], ["C", 0.5, 0.8333, 0.4467], ["C", 0.5, 0.3333, 0.4467], ["C", 0.6667, 0.6667, 0.4467], ["C", 0.8333, 0.0, 0.4467], ["C", 0.6667, 0.1667, 0.4467], ["C", 0.8333, 0.5, 0.4467], ["C", 0.0, 0.8333, 0.4467], ["C", 0.0, 0.3333, 0.4467], ["Si", 0.1667, 0.6667, 0.4079], ["Si", 0.3333, 0.0, 0.4079], ["Si", 0.1667, 0.1667, 0.4079], ["Si", 0.3333, 0.5, 0.4079], ["Si", 0.5, 0.8333, 0.4079], ["Si", 0.5, 0.3333, 0.4079], ["Si", 0.6667, 0.6667, 0.4079], ["Si", 0.8333, 0.0, 0.4079], ["Si", 0.6667, 0.1667, 0.4079], ["Si", 0.8333, 0.5, 0.4079], ["Si", 0.0, 0.8333, 0.4079], ["Si", 0.0, 0.3333, 0.4079], ["C", 1.0, 0.5, 0.3951], ["C", 0.1667, 0.8333, 0.3951], ["C", 0.0, 0.0, 0.3951], ["C", 0.1667, 0.3333, 0.3951], ["C", 0.3333, 0.6667, 0.3951], ["C", 0.3333, 0.1667, 0.3951], ["C", 0.5, 0.5, 0.3951], ["C", 0.6667, 0.8333, 0.3951], ["C", 0.5, 1.0, 0.3951], ["C", 0.6667, 0.3333, 0.3951], ["C", 0.8333, 0.6667, 0.3951], ["C", 0.8333, 0.1667, 0.3951], ["Si", 1.0, 0.5, 0.3562], ["Si", 0.1667, 0.8333, 0.3562], ["Si", 0.0, 0.0, 0.3562], ["Si", 0.1667, 0.3333, 0.3562], ["Si", 0.3333, 0.6667, 0.3562], ["Si", 0.3333, 0.1667, 0.3562], ["Si", 0.5, 0.5, 0.3562], ["Si", 0.6667, 0.8333, 0.3562], ["Si", 0.5, 1.0, 0.3562], ["Si", 0.6667, 0.3333, 0.3562], ["Si", 0.8333, 0.6667, 0.3562], ["Si", 0.8333, 0.1667, 0.3562], ["C", 0.1667, 0.6667, 0.3432], ["C", 0.3333, 0.0, 0.3432], ["C", 0.1667, 0.1667, 0.3432], ["C", 0.3333, 0.5, 0.3432], ["C", 0.5, 0.8333, 0.3432], ["C", 0.5, 0.3333, 0.3432], ["C", 0.6667, 0.6667, 0.3432], ["C", 0.8333, 0.0, 0.3432], ["C", 0.6667, 0.1667, 0.3432], ["C", 0.8333, 0.5, 0.3432], ["C", 0.0, 0.8333, 0.3432], ["C", 0.0, 0.3333, 0.3432], ["H", 0.1667, 0.6667, 0.3212], ["H", 0.3333, 0.0, 0.3212], ["H", 0.1667, 0.1667, 0.3212], ["H", 0.3333, 0.5, 0.3212], ["H", 0.5, 0.8333, 0.3212], ["H", 0.5, 0.3333, 0.3212], ["H", 0.6667, 0.6667, 0.3212], ["H", 0.8333, 0.0, 0.3212], ["H", 0.6667, 0.1667, 0.3212], ["H", 0.8333, 0.5, 0.3212], ["H", 0.0, 0.8333, 0.3212], ["H", 0.0, 0.3333, 0.3212], ["Si", 0.0031, 0.5037, 0.9987], ["Si", 0.168, 0.8369, 0.9979], ["Si", 0.004, 0.0071, 0.9986], ["Si", 0.176, 0.341, 0.9972], ["Si", 0.3354, 0.6702, 0.9988], ["Si", 0.3341, 0.1698, 0.9998], ["Si", 0.5062, 0.5091, 0.9987], ["Si", 0.6679, 0.8389, 0.0], ["Si", 0.5018, 0.0005, 0.9994], ["Si", 0.6656, 0.3378, 0.9974], ["Si", 0.8405, 0.6726, 0.9984], ["Si", 0.8347, 0.1705, 0.0084], ["C", 0.1676, 0.6697, 0.0121], ["C", 0.3358, 0.0023, 0.0125], ["C", 0.1687, 0.1725, 0.0123], ["C", 0.3372, 0.5044, 0.0122], ["C", 0.5013, 0.8359, 0.0131], ["C", 0.502, 0.3385, 0.0122], ["C", 0.6729, 0.6731, 0.0124], ["C", 0.8357, 0.0034, 0.0135], ["C", 0.6669, 0.1709, 0.0124], ["C", 0.835, 0.5022, 0.0116], ["C", 0.0033, 0.8392, 0.012], ["C", 0.0051, 0.337, 0.0122], ["Si", 0.1668, 0.6678, 0.051], ["Si", 0.333, 0.9996, 0.0512], ["Si", 0.1674, 0.168, 0.0512], ["Si", 0.3342, 0.5003, 0.0511], ["Si", 0.4993, 0.8329, 0.0516], ["Si", 0.5005, 0.3348, 0.0511], ["Si", 0.6675, 0.6672, 0.0512], ["Si", 0.8338, 0.9994, 0.0526], ["Si", 0.6654, 0.1675, 0.0522], ["Si", 0.8335, 0.501, 0.0508], ["Si", 0.001, 0.8343, 0.051], ["Si", 0.0022, 0.3349, 0.0521], ["C", 0.1667, 0.5, 0.0646], ["C", 0.3333, 0.8333, 0.0646], ["C", 0.1667, 1.0, 0.0646], ["C", 0.3333, 0.3333, 0.0646], ["C", 0.5, 0.6667, 0.0646], ["C", 0.5, 0.1667, 0.0646], ["C", 0.6667, 0.5, 0.0646], ["C", 0.8333, 0.8333, 0.0646], ["C", 0.6667, 1.0, 0.0646], ["C", 0.8333, 0.3333, 0.0646], ["C", 0.0, 0.6667, 0.0646], ["C", 0.0, 0.1667, 0.0646], ["Si", 0.1667, 0.5, 0.1035], ["Si", 0.3333, 0.8333, 0.1035], ["Si", 0.1667, 1.0, 0.1035], ["Si", 0.3333, 0.3333, 0.1035], ["Si", 0.5, 0.6667, 0.1035], ["Si", 0.5, 0.1667, 0.1035], ["Si", 0.6667, 0.5, 0.1035], ["Si", 0.8333, 0.8333, 0.1035], ["Si", 0.6667, 1.0, 0.1035], ["Si", 0.8333, 0.3333, 0.1035], ["Si", 0.0, 0.6667, 0.1035], ["Si", 0.0, 0.1667, 0.1035], ["C", 0.1667, 0.6667, 0.1164], ["C", 0.3333, 0.0, 0.1164], ["C", 0.1667, 0.1667, 0.1164], ["C", 0.3333, 0.5, 0.1164], ["C", 0.5, 0.8333, 0.1164], ["C", 0.5, 0.3333, 0.1164], ["C", 0.6667, 0.6667, 0.1164], ["C", 0.8333, 0.0, 0.1164], ["C", 0.6667, 0.1667, 0.1164], ["C", 0.8333, 0.5, 0.1164], ["C", 0.0, 0.8333, 0.1164], ["C", 0.0, 0.3333, 0.1164], ["Si", 0.1667, 0.6667, 0.1552], ["Si", 0.3333, 0.0, 0.1552], ["Si", 0.1667, 0.1667, 0.1552], ["Si", 0.3333, 0.5, 0.1552], ["Si", 0.5, 0.8333, 0.1552], ["Si", 0.5, 0.3333, 0.1552], ["Si", 0.6667, 0.6667, 0.1552], ["Si", 0.8333, 0.0, 0.1552], ["Si", 0.6667, 0.1667, 0.1552], ["Si", 0.8333, 0.5, 0.1552], ["Si", 0.0, 0.8333, 0.1552], ["Si", 0.0, 0.3333, 0.1552], ["C", 1.0, 0.5, 0.1681], ["C", 0.1667, 0.8333, 0.1681], ["C", 0.0, 0.0, 0.1681], ["C", 0.1667, 0.3333, 0.1681], ["C", 0.3333, 0.6667, 0.1681], ["C", 0.3333, 0.1667, 0.1681], ["C", 0.5, 0.5, 0.1681], ["C", 0.6667, 0.8333, 0.1681], ["C", 0.5, 1.0, 0.1681], ["C", 0.6667, 0.3333, 0.1681], ["C", 0.8333, 0.6667, 0.1681], ["C", 0.8333, 0.1667, 0.1681], ["Si", 1.0, 0.5, 0.207], ["Si", 0.1667, 0.8333, 0.207], ["Si", 0.0, 0.0, 0.207], ["Si", 0.1667, 0.3333, 0.207], ["Si", 0.3333, 0.6667, 0.207], ["Si", 0.3333, 0.1667, 0.207], ["Si", 0.5, 0.5, 0.207], ["Si", 0.6667, 0.8333, 0.207], ["Si", 0.5, 1.0, 0.207], ["Si", 0.6667, 0.3333, 0.207], ["Si", 0.8333, 0.6667, 0.207], ["Si", 0.8333, 0.1667, 0.207], ["C", 0.1667, 0.6667, 0.2199], ["C", 0.3333, 0.0, 0.2199], ["C", 0.1667, 0.1667, 0.2199], ["C", 0.3333, 0.5, 0.2199], ["C", 0.5, 0.8333, 0.2199], ["C", 0.5, 0.3333, 0.2199], ["C", 0.6667, 0.6667, 0.2199], ["C", 0.8333, 0.0, 0.2199], ["C", 0.6667, 0.1667, 0.2199], ["C", 0.8333, 0.5, 0.2199], ["C", 0.0, 0.8333, 0.2199], ["C", 0.0, 0.3333, 0.2199], ["H", 0.1667, 0.6667, 0.2419], ["H", 0.3333, 0.0, 0.2419], ["H", 0.1667, 0.1667, 0.2419], ["H", 0.3333, 0.5, 0.2419], ["H", 0.5, 0.8333, 0.2419], ["H", 0.5, 0.3333, 0.2419], ["H", 0.6667, 0.6667, 0.2419], ["H", 0.8333, 0.0, 0.2419], ["H", 0.6667, 0.1667, 0.2419], ["H", 0.8333, 0.5, 0.2419], ["H", 0.0, 0.8333, 0.2419], ["H", 0.0, 0.3333, 0.2419], ["O", 0.1652, 0.8344, 0.5957], ["Mg", 0.4868, 0.8247, 0.6187], ["O", 0.0116, 0.3167, 0.8475], ["O", 0.8839, 0.4374, 0.7936], ["O", 0.5974, 0.4074, 0.7139], ["O", 0.722, 0.5955, 0.8205], ["Sr", 0.5419, 0.1917, 0.8791], ["O", 0.3802, 0.889, 0.6458], ["O", 0.8907, 0.507, 0.7038], ["O", 0.7432, 0.7709, 0.9132], ["O", 0.8381, 0.74, 0.6987], ["O", 0.7613, 0.8596, 0.854], ["O", 0.8975, 0.1924, 0.7043], ["Mg", 0.1753, 0.545, 0.9409], ["Sr", 0.1218, 0.5561, 0.8714], ["Mg", 0.2633, 0.8494, 0.8924], ["O", 0.3358, 0.7196, 0.7517], ["O", 0.4975, 0.9907, 0.596], ["Mg", 0.4841, 0.4244, 0.7445], ["O", 0.0203, 0.9799, 0.7365], ["O", 0.1758, 0.3534, 0.9637], ["Sr", 0.9503, 0.1938, 0.9433], ["Sr", 0.4816, 0.9993, 0.7363], ["O", 0.6447, 0.3311, 0.5969], ["Mg", 0.1873, 0.1617, 0.6207], ["Mg", 0.7828, 0.9367, 0.8918], ["Mg", 0.5046, 0.3601, 0.6209], ["Sr", 0.1091, 0.9104, 0.781], ["Sr", 0.266, 0.5058, 0.6316], ["O", 0.6563, 0.3303, 0.9644], ["O", 0.6272, 0.6408, 0.7459], ["Mg", 0.8417, 0.1625, 0.7423], ["Mg", 0.3464, 0.0106, 0.9506], ["O", 0.4193, 0.3323, 0.7825], ["Mg", 0.0318, 0.8241, 0.7178], ["O", 0.7423, 0.0129, 0.6525], ["O", 0.9914, 0.2701, 0.7704], ["Mg", 0.04, 0.5342, 0.6769], ["O", 0.6135, 0.1637, 0.682], ["Mg", 0.0183, 0.8267, 0.6203], ["O", 0.3449, 0.0331, 0.9113], ["Mg", 0.1496, 0.8575, 0.8439], ["O", 0.6749, 0.8515, 0.9669], ["Mg", 0.6466, 0.6567, 0.6206], ["Sr", 0.329, 0.7852, 0.8004], ["O", 0.2738, 0.6885, 0.9092], ["Sr", 0.774, 0.6416, 0.8741], ["Mg", 0.2003, 0.8478, 0.664], ["O", 0.1698, 0.8464, 0.9645], ["Mg", 0.7661, 0.5859, 0.7273], ["O", 0.7527, 0.1233, 0.8135], ["Mg", 0.818, 0.0241, 0.6159], ["Sr", 0.501, 0.5891, 0.6867], ["O", 0.9934, 0.0183, 0.9658], ["Mg", 0.754, 0.9893, 0.7888], ["Sr", 0.5025, 0.835, 0.9334], ["O", 0.6427, 0.4186, 0.8999], ["O", 0.5199, 0.2673, 0.8326], ["O", 0.9794, 0.3692, 0.6527], ["Mg", 0.9377, 0.3061, 0.8099], ["Sr", 0.1683, 0.2148, 0.7583], ["O", 0.2192, 0.8493, 0.7047], ["O", 0.6698, 0.8393, 0.5973], ["Mg", 0.8236, 0.5993, 0.6723], ["Mg", 0.6924, 0.6988, 0.9501], ["O", 0.5709, 0.7997, 0.7996], ["Mg", 0.5352, 0.7499, 0.758], ["O", 0.3308, 0.6736, 0.5957], ["O", 0.0105, 0.6748, 0.6517], ["O", 0.1654, 0.3157, 0.5975], ["O", 0.3352, 0.671, 0.9657], ["Sr", 0.8369, 0.4806, 0.9334], ["Mg", 0.335, 0.9881, 0.6162], ["O", 0.9775, 0.0957, 0.8971], ["O", 0.8384, 0.1897, 0.5966], ["Sr", 0.4471, 0.3401, 0.9342], ["Sr", 0.4094, 0.2184, 0.6846], ["Mg", 0.8309, 0.8319, 0.7555], ["O", 0.3829, 0.0215, 0.782], ["O", 0.3339, 0.8631, 0.853], ["O", 0.8473, 0.677, 0.9645], ["O", 0.3277, 0.1632, 0.9667], ["Sr", 0.6462, 0.2434, 0.7903], ["Mg", 0.9138, 0.2359, 0.8838], ["Sr", 0.1342, 0.3005, 0.6866], ["O", 0.7184, 0.9495, 0.7496], ["O", 0.0074, 0.4906, 0.9656], ["O", 0.2261, 0.5562, 0.6872], ["O", 0.3126, 0.3388, 0.72], ["Mg", 0.8879, 0.6115, 0.8003], ["O", 0.3442, 0.1681, 0.5974], ["Mg", 0.5373, 0.4341, 0.8146], ["O", 0.3253, 0.3144, 0.6485], ["Sr", 0.0293, 0.9012, 0.9285], ["Sr", 0.0044, 0.0801, 0.8446], ["O", 0.5161, 0.6918, 0.6437], ["Sr", 0.5914, 0.9475, 0.8459], ["Mg", 0.7249, 0.7735, 0.8178], ["O", 0.7007, 0.2245, 0.7442], ["O", 0.9955, 0.3965, 0.9101], ["O", 0.7028, 0.0734, 0.8878], ["Mg", 0.7162, 0.3152, 0.7098], ["O", 0.5218, 0.5285, 0.9653], ["O", 0.5182, 0.836, 0.702], ["Mg", 0.3606, 0.1466, 0.8096], ["O", 0.5069, 0.0032, 0.9661], ["O", 0.5004, 0.5039, 0.5965], ["Mg", 0.8123, 0.2031, 0.6686], ["O", 0.8813, 0.9078, 0.7937], ["Sr", 0.7845, 0.9307, 0.6986], ["Mg", 0.311, 0.7222, 0.7109], ["Sr", 0.0143, 0.5039, 0.7519], ["O", 0.0854, 0.7303, 0.812], ["O", 0.6649, 0.509, 0.6462], ["O", 0.838, 0.6803, 0.5987], ["O", 0.052, 0.7655, 0.8796], ["O", 0.9935, 0.0012, 0.5997], ["O", 0.1762, 0.9924, 0.6426], ["Mg", 0.5451, 0.9574, 0.6695], ["O", 0.9247, 0.6915, 0.7551], ["Sr", 0.8696, 0.452, 0.619], ["O", 0.1764, 0.0349, 0.8255]]}, "structure_after_r2scan": {"lattice_angstrom": [[9.228, 5.328, 0.0], [-9.228, 5.328, 0.0], [0.0, 0.0, 48.662]], "sites_fractional": [["Si", 0.0006, 0.4992, 0.5544], ["Si", 0.1644, 0.8317, 0.5627], ["Si", 0.9978, 0.9979, 0.565], ["Si", 0.1675, 0.3273, 0.5649], ["Si", 0.331, 0.6618, 0.563], ["Si", 0.3339, 0.1626, 0.5637], ["Si", 0.4965, 0.4975, 0.5637], ["Si", 0.6644, 0.8308, 0.5634], ["Si", 0.4987, 0.9953, 0.5633], ["Si", 0.6563, 0.3255, 0.5643], ["Si", 0.8316, 0.6685, 0.5652], ["Si", 0.8286, 0.166, 0.564], ["C", 0.1666, 0.6667, 0.5493], ["C", 0.3324, 0.997, 0.5501], ["C", 0.1653, 0.1616, 0.5511], ["C", 0.3299, 0.4954, 0.5504], ["C", 0.4983, 0.8292, 0.55], ["C", 0.4964, 0.3313, 0.5502], ["C", 0.6655, 0.6643, 0.5509], ["C", 0.8325, 0.9996, 0.5512], ["C", 0.6638, 0.1648, 0.5503], ["C", 0.8301, 0.4977, 0.5521], ["C", 0.997, 0.8317, 0.5509], ["C", 0.0003, 0.3308, 0.5508], ["Si", 0.1677, 0.6676, 0.5103], ["Si", 0.3332, 0.0001, 0.5116], ["Si", 0.1668, 0.1655, 0.5121], ["Si", 0.3332, 0.4988, 0.5118], ["Si", 0.5002, 0.8325, 0.5116], ["Si", 0.4986, 0.3322, 0.5117], ["Si", 0.6666, 0.6668, 0.512], ["Si", 0.8329, 0.9996, 0.5121], ["Si", 0.6653, 0.1656, 0.5118], ["Si", 0.8318, 0.4997, 0.5111], ["Si", 0.9991, 0.8339, 0.5119], ["Si", 0.0005, 0.3322, 0.5109], ["C", 0.1667, 0.5, 0.4986], ["C", 0.3333, 0.8333, 0.4986], ["C", 0.1667, 1.0, 0.4986], ["C", 0.3333, 0.3333, 0.4986], ["C", 0.5, 0.6667, 0.4986], ["C", 0.5, 0.1667, 0.4986], ["C", 0.6667, 0.5, 0.4986], ["C", 0.8333, 0.8333, 0.4986], ["C", 0.6667, 1.0, 0.4986], ["C", 0.8333, 0.3333, 0.4986], ["C", 0.0, 0.6667, 0.4986], ["C", 0.0, 0.1667, 0.4986], ["Si", 0.1667, 0.5, 0.4597], ["Si", 0.3333, 0.8333, 0.4597], ["Si", 0.1667, 1.0, 0.4597], ["Si", 0.3333, 0.3333, 0.4597], ["Si", 0.5, 0.6667, 0.4597], ["Si", 0.5, 0.1667, 0.4597], ["Si", 0.6667, 0.5, 0.4597], ["Si", 0.8333, 0.8333, 0.4597], ["Si", 0.6667, 1.0, 0.4597], ["Si", 0.8333, 0.3333, 0.4597], ["Si", 0.0, 0.6667, 0.4597], ["Si", 0.0, 0.1667, 0.4597], ["C", 0.1667, 0.6667, 0.4467], ["C", 0.3333, 0.0, 0.4467], ["C", 0.1667, 0.1667, 0.4467], ["C", 0.3333, 0.5, 0.4467], ["C", 0.5, 0.8333, 0.4467], ["C", 0.5, 0.3333, 0.4467], ["C", 0.6667, 0.6667, 0.4467], ["C", 0.8333, 0.0, 0.4467], ["C", 0.6667, 0.1667, 0.4467], ["C", 0.8333, 0.5, 0.4467], ["C", 0.0, 0.8333, 0.4467], ["C", 0.0, 0.3333, 0.4467], ["Si", 0.1667, 0.6667, 0.4079], ["Si", 0.3333, 0.0, 0.4079], ["Si", 0.1667, 0.1667, 0.4079], ["Si", 0.3333, 0.5, 0.4079], ["Si", 0.5, 0.8333, 0.4079], ["Si", 0.5, 0.3333, 0.4079], ["Si", 0.6667, 0.6667, 0.4079], ["Si", 0.8333, 0.0, 0.4079], ["Si", 0.6667, 0.1667, 0.4079], ["Si", 0.8333, 0.5, 0.4079], ["Si", 0.0, 0.8333, 0.4079], ["Si", 0.0, 0.3333, 0.4079], ["C", 1.0, 0.5, 0.3951], ["C", 0.1667, 0.8333, 0.3951], ["C", 0.0, 0.0, 0.3951], ["C", 0.1667, 0.3333, 0.3951], ["C", 0.3333, 0.6667, 0.3951], ["C", 0.3333, 0.1667, 0.3951], ["C", 0.5, 0.5, 0.3951], ["C", 0.6667, 0.8333, 0.3951], ["C", 0.5, 1.0, 0.3951], ["C", 0.6667, 0.3333, 0.3951], ["C", 0.8333, 0.6667, 0.3951], ["C", 0.8333, 0.1667, 0.3951], ["Si", 1.0, 0.5, 0.3562], ["Si", 0.1667, 0.8333, 0.3562], ["Si", 0.0, 0.0, 0.3562], ["Si", 0.1667, 0.3333, 0.3562], ["Si", 0.3333, 0.6667, 0.3562], ["Si", 0.3333, 0.1667, 0.3562], ["Si", 0.5, 0.5, 0.3562], ["Si", 0.6667, 0.8333, 0.3562], ["Si", 0.5, 1.0, 0.3562], ["Si", 0.6667, 0.3333, 0.3562], ["Si", 0.8333, 0.6667, 0.3562], ["Si", 0.8333, 0.1667, 0.3562], ["C", 0.1667, 0.6667, 0.3432], ["C", 0.3333, 0.0, 0.3432], ["C", 0.1667, 0.1667, 0.3432], ["C", 0.3333, 0.5, 0.3432], ["C", 0.5, 0.8333, 0.3432], ["C", 0.5, 0.3333, 0.3432], ["C", 0.6667, 0.6667, 0.3432], ["C", 0.8333, 0.0, 0.3432], ["C", 0.6667, 0.1667, 0.3432], ["C", 0.8333, 0.5, 0.3432], ["C", 0.0, 0.8333, 0.3432], ["C", 0.0, 0.3333, 0.3432], ["H", 0.1667, 0.6667, 0.3212], ["H", 0.3333, 0.0, 0.3212], ["H", 0.1667, 0.1667, 0.3212], ["H", 0.3333, 0.5, 0.3212], ["H", 0.5, 0.8333, 0.3212], ["H", 0.5, 0.3333, 0.3212], ["H", 0.6667, 0.6667, 0.3212], ["H", 0.8333, 0.0, 0.3212], ["H", 0.6667, 0.1667, 0.3212], ["H", 0.8333, 0.5, 0.3212], ["H", 0.0, 0.8333, 0.3212], ["H", 0.0, 0.3333, 0.3212], ["Si", 0.0011, 0.501, 0.9991], ["Si", 0.1657, 0.8322, 0.999], ["Si", 0.0036, 0.0011, 0.9989], ["Si", 0.1717, 0.3357, 0.9981], ["Si", 0.3349, 0.6686, 0.0], ["Si", 0.3326, 0.1664, 0.9996], ["Si", 0.502, 0.5051, 0.9995], ["Si", 0.6665, 0.8374, 0.9996], ["Si", 0.5008, 0.9986, 0.9998], ["Si", 0.6644, 0.336, 0.9981], ["Si", 0.839, 0.6681, 0.9992], ["Si", 0.8334, 0.1688, 0.0087], ["C", 0.1663, 0.6666, 0.0127], ["C", 0.3344, 1.0, 0.0126], ["C", 0.1674, 0.1686, 0.0123], ["C", 0.334, 0.5009, 0.0127], ["C", 0.5015, 0.8347, 0.0133], ["C", 0.4995, 0.3354, 0.0123], ["C", 0.671, 0.671, 0.0123], ["C", 0.8352, 0.0016, 0.0129], ["C", 0.6658, 0.169, 0.0127], ["C", 0.8339, 0.4993, 0.0121], ["C", 0.0016, 0.835, 0.0127], ["C", 0.0033, 0.3349, 0.0126], ["Si", 0.1663, 0.6671, 0.0512], ["Si", 0.3329, 0.9992, 0.0512], ["Si", 0.1674, 0.1672, 0.0511], ["Si", 0.3335, 0.4995, 0.0513], ["Si", 0.4995, 0.8328, 0.0516], ["Si", 0.4999, 0.3341, 0.0511], ["Si", 0.6672, 0.6672, 0.0511], ["Si", 0.8336, 0.9992, 0.0524], ["Si", 0.6654, 0.1671, 0.0523], ["Si", 0.8333, 0.5004, 0.051], ["Si", 0.0007, 0.8336, 0.0513], ["Si", 0.0016, 0.3343, 0.0523], ["C", 0.1667, 0.5, 0.0646], ["C", 0.3333, 0.8333, 0.0646], ["C", 0.1667, 1.0, 0.0646], ["C", 0.3333, 0.3333, 0.0646], ["C", 0.5, 0.6667, 0.0646], ["C", 0.5, 0.1667, 0.0646], ["C", 0.6667, 0.5, 0.0646], ["C", 0.8333, 0.8333, 0.0646], ["C", 0.6667, 1.0, 0.0646], ["C", 0.8333, 0.3333, 0.0646], ["C", 0.0, 0.6667, 0.0646], ["C", 0.0, 0.1667, 0.0646], ["Si", 0.1667, 0.5, 0.1035], ["Si", 0.3333, 0.8333, 0.1035], ["Si", 0.1667, 1.0, 0.1035], ["Si", 0.3333, 0.3333, 0.1035], ["Si", 0.5, 0.6667, 0.1035], ["Si", 0.5, 0.1667, 0.1035], ["Si", 0.6667, 0.5, 0.1035], ["Si", 0.8333, 0.8333, 0.1035], ["Si", 0.6667, 1.0, 0.1035], ["Si", 0.8333, 0.3333, 0.1035], ["Si", 0.0, 0.6667, 0.1035], ["Si", 0.0, 0.1667, 0.1035], ["C", 0.1667, 0.6667, 0.1164], ["C", 0.3333, 0.0, 0.1164], ["C", 0.1667, 0.1667, 0.1164], ["C", 0.3333, 0.5, 0.1164], ["C", 0.5, 0.8333, 0.1164], ["C", 0.5, 0.3333, 0.1164], ["C", 0.6667, 0.6667, 0.1164], ["C", 0.8333, 0.0, 0.1164], ["C", 0.6667, 0.1667, 0.1164], ["C", 0.8333, 0.5, 0.1164], ["C", 0.0, 0.8333, 0.1164], ["C", 0.0, 0.3333, 0.1164], ["Si", 0.1667, 0.6667, 0.1552], ["Si", 0.3333, 0.0, 0.1552], ["Si", 0.1667, 0.1667, 0.1552], ["Si", 0.3333, 0.5, 0.1552], ["Si", 0.5, 0.8333, 0.1552], ["Si", 0.5, 0.3333, 0.1552], ["Si", 0.6667, 0.6667, 0.1552], ["Si", 0.8333, 0.0, 0.1552], ["Si", 0.6667, 0.1667, 0.1552], ["Si", 0.8333, 0.5, 0.1552], ["Si", 0.0, 0.8333, 0.1552], ["Si", 0.0, 0.3333, 0.1552], ["C", 1.0, 0.5, 0.1681], ["C", 0.1667, 0.8333, 0.1681], ["C", 0.0, 0.0, 0.1681], ["C", 0.1667, 0.3333, 0.1681], ["C", 0.3333, 0.6667, 0.1681], ["C", 0.3333, 0.1667, 0.1681], ["C", 0.5, 0.5, 0.1681], ["C", 0.6667, 0.8333, 0.1681], ["C", 0.5, 1.0, 0.1681], ["C", 0.6667, 0.3333, 0.1681], ["C", 0.8333, 0.6667, 0.1681], ["C", 0.8333, 0.1667, 0.1681], ["Si", 1.0, 0.5, 0.207], ["Si", 0.1667, 0.8333, 0.207], ["Si", 0.0, 0.0, 0.207], ["Si", 0.1667, 0.3333, 0.207], ["Si", 0.3333, 0.6667, 0.207], ["Si", 0.3333, 0.1667, 0.207], ["Si", 0.5, 0.5, 0.207], ["Si", 0.6667, 0.8333, 0.207], ["Si", 0.5, 1.0, 0.207], ["Si", 0.6667, 0.3333, 0.207], ["Si", 0.8333, 0.6667, 0.207], ["Si", 0.8333, 0.1667, 0.207], ["C", 0.1667, 0.6667, 0.2199], ["C", 0.3333, 0.0, 0.2199], ["C", 0.1667, 0.1667, 0.2199], ["C", 0.3333, 0.5, 0.2199], ["C", 0.5, 0.8333, 0.2199], ["C", 0.5, 0.3333, 0.2199], ["C", 0.6667, 0.6667, 0.2199], ["C", 0.8333, 0.0, 0.2199], ["C", 0.6667, 0.1667, 0.2199], ["C", 0.8333, 0.5, 0.2199], ["C", 0.0, 0.8333, 0.2199], ["C", 0.0, 0.3333, 0.2199], ["H", 0.1667, 0.6667, 0.2419], ["H", 0.3333, 0.0, 0.2419], ["H", 0.1667, 0.1667, 0.2419], ["H", 0.3333, 0.5, 0.2419], ["H", 0.5, 0.8333, 0.2419], ["H", 0.5, 0.3333, 0.2419], ["H", 0.6667, 0.6667, 0.2419], ["H", 0.8333, 0.0, 0.2419], ["H", 0.6667, 0.1667, 0.2419], ["H", 0.8333, 0.5, 0.2419], ["H", 0.0, 0.8333, 0.2419], ["H", 0.0, 0.3333, 0.2419], ["O", 0.1617, 0.8257, 0.5958], ["Mg", 0.4796, 0.8132, 0.6166], ["O", 0.9912, 0.2567, 0.8478], ["O", 0.8586, 0.3749, 0.7945], ["O", 0.5773, 0.3497, 0.7142], ["O", 0.6944, 0.5296, 0.821], ["Sr", 0.5269, 0.1426, 0.881], ["O", 0.3735, 0.8676, 0.6459], ["O", 0.8727, 0.4575, 0.7039], ["O", 0.7369, 0.7171, 0.9139], ["O", 0.8186, 0.6884, 0.7001], ["O", 0.7323, 0.7952, 0.8546], ["O", 0.8935, 0.1501, 0.707], ["Mg", 0.1824, 0.5247, 0.9458], ["Sr", 0.0958, 0.4926, 0.8732], ["Mg", 0.2404, 0.7871, 0.8932], ["O", 0.311, 0.656, 0.7516], ["O", 0.4936, 0.984, 0.5963], ["Mg", 0.4625, 0.3652, 0.7444], ["O", 0.9972, 0.9176, 0.7382], ["O", 0.1654, 0.3426, 0.9644], ["Sr", 0.9381, 0.162, 0.9428], ["Sr", 0.4664, 0.9466, 0.7362], ["O", 0.6473, 0.3281, 0.5973], ["Mg", 0.184, 0.1497, 0.6204], ["Mg", 0.7607, 0.8762, 0.8922], ["Mg", 0.502, 0.3514, 0.6204], ["Sr", 0.0846, 0.8495, 0.782], ["Sr", 0.2673, 0.4946, 0.6324], ["O", 0.6544, 0.3294, 0.9651], ["O", 0.6052, 0.5806, 0.7471], ["Mg", 0.8239, 0.1068, 0.7443], ["Mg", 0.3384, 0.9972, 0.9513], ["O", 0.3971, 0.2671, 0.7824], ["Mg", 0.0127, 0.7655, 0.7188], ["O", 0.7516, 0.9777, 0.6539], ["O", 0.9732, 0.2098, 0.7725], ["Mg", 0.0265, 0.4924, 0.6775], ["O", 0.5993, 0.1055, 0.6843], ["Mg", 0.0125, 0.8145, 0.6198], ["O", 0.3367, 0.9711, 0.9121], ["Mg", 0.1237, 0.7918, 0.8447], ["O", 0.6745, 0.8496, 0.9661], ["Mg", 0.6434, 0.6515, 0.621], ["Sr", 0.298, 0.7145, 0.8005], ["O", 0.2566, 0.6298, 0.9105], ["Sr", 0.758, 0.587, 0.8738], ["Mg", 0.1893, 0.8116, 0.6639], ["O", 0.1652, 0.8358, 0.9657], ["Mg", 0.7446, 0.5292, 0.7273], ["O", 0.73, 0.0599, 0.8151], ["Mg", 0.8193, 0.0121, 0.6162], ["Sr", 0.4942, 0.5425, 0.6845], ["O", 0.9941, 0.0025, 0.966], ["Mg", 0.7273, 0.9243, 0.7901], ["Sr", 0.4905, 0.8308, 0.9331], ["O", 0.6235, 0.3717, 0.8997], ["O", 0.495, 0.2025, 0.8337], ["O", 0.9586, 0.3253, 0.6538], ["Mg", 0.9149, 0.2453, 0.8106], ["Sr", 0.147, 0.1556, 0.7574], ["O", 0.2009, 0.796, 0.7047], ["O", 0.6648, 0.832, 0.5973], ["Mg", 0.8145, 0.5631, 0.6716], ["Mg", 0.6864, 0.6869, 0.9518], ["O", 0.5422, 0.735, 0.8002], ["Mg", 0.5118, 0.6906, 0.7577], ["O", 0.32, 0.66, 0.5957], ["O", 0.0026, 0.6368, 0.6519], ["O", 0.1624, 0.3091, 0.5979], ["O", 0.3377, 0.6706, 0.9671], ["Sr", 0.833, 0.4611, 0.9325], ["Mg", 0.3298, 0.9732, 0.6169], ["O", 0.9532, 0.0415, 0.8971], ["O", 0.8347, 0.1777, 0.5969], ["Sr", 0.4547, 0.3396, 0.9354], ["Sr", 0.3942, 0.1666, 0.6829], ["Mg", 0.8067, 0.7697, 0.7566], ["O", 0.3606, 0.9546, 0.7834], ["O", 0.3038, 0.7899, 0.8535], ["O", 0.8443, 0.6679, 0.9655], ["O", 0.3259, 0.1564, 0.9663], ["Sr", 0.6222, 0.1796, 0.7917], ["Mg", 0.8786, 0.1707, 0.8829], ["Sr", 0.1231, 0.2565, 0.6852], ["O", 0.6971, 0.8927, 0.7509], ["O", 0.0055, 0.4864, 0.966], ["O", 0.2141, 0.511, 0.6858], ["O", 0.2925, 0.2768, 0.7192], ["Mg", 0.861, 0.5495, 0.8], ["O", 0.3414, 0.1578, 0.5978], ["Mg", 0.5111, 0.3676, 0.815], ["O", 0.3238, 0.2968, 0.6487], ["Sr", 0.0135, 0.8639, 0.9299], ["Sr", 0.9752, 0.0165, 0.8439], ["O", 0.5122, 0.6903, 0.6448], ["Sr", 0.5594, 0.8808, 0.8467], ["Mg", 0.694, 0.7062, 0.8184], ["O", 0.6865, 0.1736, 0.7455], ["O", 0.94, 0.3321, 0.9078], ["O", 0.6696, 0.003, 0.889], ["Mg", 0.6984, 0.2628, 0.7109], ["O", 0.513, 0.5221, 0.9662], ["O", 0.5051, 0.7815, 0.7033], ["Mg", 0.3359, 0.0791, 0.8109], ["O", 0.5057, 0.0011, 0.9665], ["O", 0.4958, 0.4985, 0.5971], ["Mg", 0.8001, 0.1584, 0.6713], ["O", 0.8537, 0.8413, 0.7952], ["Sr", 0.7785, 0.8871, 0.7002], ["Mg", 0.2956, 0.6697, 0.711], ["Sr", 0.987, 0.4388, 0.7525], ["O", 0.0571, 0.6673, 0.8126], ["O", 0.65, 0.4973, 0.6474], ["O", 0.833, 0.6738, 0.5991], ["O", 0.0297, 0.7046, 0.8811], ["O", 0.9939, 0.9941, 0.5997], ["O", 0.1687, 0.9706, 0.6442], ["Mg", 0.5348, 0.8909, 0.6687], ["O", 0.9005, 0.6286, 0.7561], ["Sr", 0.8747, 0.4172, 0.6181], ["O", 0.1511, 0.9704, 0.8269]]}, "definitions": "The barrier for holes is the channel's valence edge less the insulator's, and that for electrons is the insulator's conduction edge less the channel's. By our own rule, the glass's valence edge passes over one filled level for every 20 anions, which in oxides usually puts it 0.2 to 0.7 eV under the highest, and with nitrogen can put it further. Its conduction edge passes over up to as many empty levels that are spread over fewer than ten atoms.", "run_times": ["r²SCAN and HSE06 on the channel's crystal (8 atoms): 8 s on 16 vCPUs (Intel Xeon).", "melt, quench and vibrations of the glass with PET-MAD, 6 runs (120 atoms): 2,006 to 2,578 s each on 4 vCPUs (AMD EPYC).", "r²SCAN relaxation of the glass in the DFT code, 6 runs (120 atoms): 99 to 518 s each on 16 vCPUs (AMD EPYC, Intel Xeon).", "levels of the glass in the DFT code, once with HSE06 and twice with dielectric-dependent PBE0, 6 runs (120 atoms): 334 to 900 s each on 16 vCPUs (AMD EPYC, Intel Xeon).", "melt and quench of the insulator on the channel with PET-MAD, 10 runs (290 atoms): 905 to 1,876 s each on 16 vCPUs (AMD EPYC, Intel Xeon).", "r²SCAN relaxation of the stack in the DFT code, 10 runs (386 atoms): 209 to 1,220 s each on 16 vCPUs (AMD EPYC, Intel Xeon)."]}